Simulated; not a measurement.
{"formula": "Ta3Fe8Ga", "space_group": "P3m1", "property": "magnetic ground state among collinear orders", "method": {"name": "r²SCAN", "program": "dft", "known_error": "On metals of V to Ni other than oxides and halides in our tests, it told rightly whether a magnet has a net moment or is an antiferromagnet in 82 of 96, made strong magnets' net moments 14% too large on average, and gave moments to 13 of 22 that have no magnetic order. Its competing phases and elements may have used any of our builds. Put on one zero, their energies agreed within 0.13 meV per atom in nine of ten, but about one magnetic run in fifty ended in another state."}, "notes": ["The moments are spins alone, and a site's is that within a sphere whose radius is about 0.4 of its atom's shortest bond.", "A label such as Ta1 counts that element's sites, in the structure's order.", "The values with spin–orbit coupling rest on a further run, with no atom moved and the spins started along c. All the others leave it out.", "The polarisation is averaged over about 0.1 eV.", "Moments that are too large can reverse the polarisation's sign, as they do in iron.", "r²SCAN puts the magnetic metals Cr, Fe and Co too low in energy beside many of their compounds, so one that has been made can seem unstable, most of all where that element is among its competing phases.", "In our tests r²SCAN made most magnetic metals' net moments too large, a few by over half. A weak moment can be several times too large, and even a large one may not be real."], "caution": "Some of these results are doubtful; see the notes after them.", "structure": {"cell": {"a": 4.83, "c": 7.838}, "sites": [["Ta", "1a", 0, 0, 0], ["Ta", "1a", 0, 0, 0.3819], ["Ta", "1b", "1/3", "2/3", 0.5105], ["Fe", "1c", "2/3", "1/3", 0.4414], ["Fe", "1c", "2/3", "1/3", 0.9422], ["Fe", "3d", 0.4967, 0.5033, 0.1929], ["Fe", "3d", 0.8351, 0.1649, 0.6922], ["Ga", "1b", "1/3", "2/3", 0.885]], "relaxed_in": "r²SCAN", "starting_structure": "a calculated one, made by putting other elements into a structure from the Materials Project or the Crystallography Open Database and relaxing it with the learned potential PET-OMat"}, "values": {"magnetic_order": "ferrimagnetic", "kind_of_order_is_decided_in_this_method": true, "net_moment_μB_per_formula_unit": 15.76, "magnetisation_T": 1.16, "site_moments_μB": {"Ta1": -0.62, "Ta2": -0.4, "Ta3": -0.54, "Fe1": 2.46, "Fe2": 2.44, "Fe3": 2.32, "Fe4": 2.36, "Ga": -0.06}, "spin_polarisation_at_fermi_level_percent": 10, "with_spin_orbit": {"sizes_of_spin_moments_μB": {"Ta": {"from": 0.39, "to": 0.61}, "Fe": {"from": 2.32, "to": 2.46}}, "net_spin_moment_μB_per_formula_unit": 15.8}, "without_it_on_the_same_k_points": {"sizes_of_spin_moments_μB": {"Ta": {"from": 0.4, "to": 0.62}, "Fe": {"from": 2.32, "to": 2.46}}, "net_spin_moment_μB_per_formula_unit": 15.79}, "list_of_orders": [{"order": "parallel spins on Fe1, Fe2, Fe3 and Fe4 with Ta1 and Ta3 opposed", "energy_meV_per_magnetic_atom": 0}, {"order": "spins opposed in all of the Fe1–Fe3 pairs at 2.41 Å, none of the Fe2–Fe4 pairs at 2.41 Å, none of the Fe1–Fe4 pairs at 2.42 Å and none of the Fe2–Fe3 pairs at 2.43 Å", "energy_meV_per_magnetic_atom": 12.6}, {"order": "spins opposed in all of the Fe1–Fe3 pairs at 2.41 Å, all of the Fe2–Fe4 pairs at 2.41 Å, none of the Fe1–Fe4 pairs at 2.42 Å and none of the Fe2–Fe3 pairs at 2.43 Å", "energy_meV_per_magnetic_atom": 33}]}, "ground_state": {"method": "r²SCAN", "program": "dft", "energy_above_hull_meV_per_atom": 60}, "notes_on_the_results": {"notes": ["By their coarse meshes of k-points, the list's energies can be several meV off.", "This is the lowest state found from 28 collinear starts. The list's distances and energies, per Fe, are from rougher runs with fewer k-points, on the structure relaxed from parallel spins. With the two compared states relaxed and with the full k-points, the best other state whose large spins aren't parallel lies 9.8 meV per Fe higher. The list leaves out further states, from +35 up."]}}